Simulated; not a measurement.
{"formula": "BaWO4", "space_group": "I4_1/a", "property": "how the gap and the moments change with volume and pressure", "method": {"name": "a calculation under pressure, starting from the crystal as relaxed in BLYP", "program": "our DFT code", "run_in": "BLYP", "as_run": ["Our DFT code calculated the response to pressure, in BLYP."], "in_general": "The crystal is held at 2% less and more volume, or 1% if its gap is narrow, with its shape and atoms relaxed, in the ground state's own method and magnetic order. The gap is that method's own, and not a hybrid's. No slope counts where the two sides differ widely, as when another band edge or spin state takes over. Our DFT code or VASP gives each cell's forces, stress, moments and levels. Our DFT code relaxes the atoms, and our own scripts do so for VASP, whose stress they correct for its cutoff. They also choose the cells and take differences."}, "notes": ["Our DFT code calculated the response to pressure, in BLYP."], "values": {"gap's_slope_with_the_logarithm_of_the_volume_in_eV": -0.37, "gap's_slope_with_pressure_in_meV_per_GPa": 7.1, "least_direct_gap's_slope_with_the_logarithm_of_the_volume_in_eV": -0.37, "growth_of_the_moments_for_1%_more_volume_in_%": null, "bulk_modulus_under_hydrostatic_pressure_in_GPa": 51}, "structure": {"origin_choice": 2, "cell": {"a": 5.759, "c": 13.063}, "sites": [["Ba", "4a", 0, 0.25, 0.125], ["W", "4b", 0, 0.25, 0.625], ["O", "16f", 0.119, 0.0179, 0.7019]], "relaxed_in": "BLYP", "starting_structure": "a calculated one from the Materials Project"}, "notes_on_the_results": {"notes": ["Under pressure: with 2% less and more volume (steps of 0.02 in ln V), and the shape and atoms relaxed, the pressure changes by +1.08 and −0.98 GPa, which is a bulk modulus of 51.5 GPa. Each 1% of volume changes a by 0.29% and c by 0.41%.", "The BLYP gap changes by +7 meV when squeezed and by −7 meV when stretched, so dE/d ln V is −0.37 eV and dE/dP is 7.1 meV per GPa.", "The gap stays direct, so the least direct gap has the same slope."]}, "run_times": {"this_calculation": ["Our DFT code, BLYP relaxation in a fixed cell, 5 runs (12 atoms, 200 k-points): from 2 s (1 step) to 8 s (4 steps) on 16 vCPUs, summing to 23 s.", "Our DFT code, BLYP single point with band energies, 3 runs (12 atoms, 4×4×4 k-mesh, bands at 37 k-points): 5 to 18 s each on 4 vCPUs, summing to 28 s.", "Together these used 8.0 vCPU-minutes."]}}